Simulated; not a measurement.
{"formula": "Ni8Ge", "space_group": "I4/mmm", "property": "shifts of the vibrations at Γ with pressure", "method": {"name": "harmonic modes at Γ, from force constants by displacements in r²SCAN, in cells with 2% less and more volume, with the shape and atoms relaxed, in the same magnetic order", "program": "The DFT code, with our own scripts for the modes and their slopes", "known_error": "In our only test on a metal, Sb, the slope was nearly twice the measured one, while in 14 insulators without moments, half of 62 measured slopes, all under 10 cm⁻¹ per GPa, were met within 0.4."}, "notes": ["A Grüneisen parameter is −d ln ν/d ln V, and a slope is that times the frequency over the bulk modulus, both at zero pressure and 0 K.", "In our tests, two codes' Grüneisen parameters differed by up to 0.15 for lines above 170 cm⁻¹, and mostly by up to 0.4 for those from 90 to 150, and none under 90 was compared. For a line near 90 cm⁻¹ that pressure softens fast, they were −5.9 and −4.4.", "In our tests on 20 non-magnetic metals in r²SCAN, 1.5 times the k-points along each axis changed the highest line's Grüneisen parameter by 3% or less in 18, and by 10 and 14% in the other two.", "The k-points can move a metal's low modes far: in our tests a denser mesh raised one by half in one metal, and made a large imaginary one real in another.", "The remaining notes are on the crystal's structure and ground state.", "r²SCAN can give a metal moments that are too large, or that the real one lacks, and can choose the wrong order."], "caution": "Some of these results are doubtful; see the notes after them.", "structure": {"cell": {"a": 7.414, "c": 3.525}, "sites": [["Ni", "8h", 0.3329, 0.3329, 0], ["Ni", "8i", 0.3353, 0, 0], ["Ge", "2a", 0, 0, 0]], "relaxed_in": "r²SCAN", "starting_structure": "a calculated one from the Alexandria database"}, "values": {"highest_mode_slope_cm-1_per_GPa": 2.7, "highest_mode_gruneisen_parameter": 2.05, "least_gruneisen_parameter_of_modes_from_50_cm-1": 1.84, "modes": [{"frequency_cm-1": 156, "symmetry": "Eu", "allowed_in": "infrared", "gruneisen_parameter": 2.3, "slope_cm-1_per_GPa": 1.7, "kinetic_energy_and_motion": "Ge 58%, Ni 42%; stretches Ni–Ge"}, {"frequency_cm-1": 169, "symmetry": "A2u", "allowed_in": "infrared", "gruneisen_parameter": 2.0, "slope_cm-1_per_GPa": 1.6, "kinetic_energy_and_motion": "Ge 63%, Ni 37%; stretches Ni–Ge"}, {"frequency_cm-1": 169, "symmetry": "B1u", "allowed_in": "neither Raman nor infrared", "gruneisen_parameter": 2.4, "slope_cm-1_per_GPa": 1.9, "kinetic_energy_and_motion": "Ni 100%"}, {"frequency_cm-1": 174, "symmetry": "B2g", "allowed_in": "Raman", "gruneisen_parameter": 1.84, "slope_cm-1_per_GPa": 1.6, "kinetic_energy_and_motion": "Ni 100%"}, {"frequency_cm-1": 177, "symmetry": "Eu", "allowed_in": "infrared", "gruneisen_parameter": 2.19, "slope_cm-1_per_GPa": 1.9, "kinetic_energy_and_motion": "Ni 97%"}, {"frequency_cm-1": 184, "symmetry": "Eg", "allowed_in": "Raman", "gruneisen_parameter": 2.0, "slope_cm-1_per_GPa": 1.8, "kinetic_energy_and_motion": "Ni 100%"}, {"frequency_cm-1": 185, "symmetry": "A2g", "allowed_in": "neither Raman nor infrared", "gruneisen_parameter": 1.89, "slope_cm-1_per_GPa": 1.7, "kinetic_energy_and_motion": "Ni 100%"}, {"frequency_cm-1": 189, "symmetry": "B1g", "allowed_in": "Raman", "gruneisen_parameter": 1.98, "slope_cm-1_per_GPa": 1.8, "kinetic_energy_and_motion": "Ni 100%"}, {"frequency_cm-1": 190, "symmetry": "A2g", "allowed_in": "neither Raman nor infrared", "gruneisen_parameter": 1.93, "slope_cm-1_per_GPa": 1.8, "kinetic_energy_and_motion": "Ni 100%"}, {"frequency_cm-1": 245, "symmetry": "A2u", "allowed_in": "infrared", "gruneisen_parameter": 2.16, "slope_cm-1_per_GPa": 2.6, "kinetic_energy_and_motion": "Ni 77%, Ge 23%; stretches Ni–Ge"}, {"frequency_cm-1": 247, "symmetry": "B2u", "allowed_in": "neither Raman nor infrared", "gruneisen_parameter": 2.64, "slope_cm-1_per_GPa": 3.2, "kinetic_energy_and_motion": "Ni 100%"}, {"frequency_cm-1": 247, "symmetry": "Eu", "allowed_in": "infrared", "gruneisen_parameter": 2.45, "slope_cm-1_per_GPa": 2.9, "kinetic_energy_and_motion": "Ni 89%; stretches Ni–Ge"}, {"frequency_cm-1": 248, "symmetry": "Eg", "allowed_in": "Raman", "gruneisen_parameter": 2.38, "slope_cm-1_per_GPa": 2.9, "kinetic_energy_and_motion": "Ni 100%"}, {"frequency_cm-1": 252, "symmetry": "A1g", "allowed_in": "Raman", "gruneisen_parameter": 2.32, "slope_cm-1_per_GPa": 2.8, "kinetic_energy_and_motion": "Ni 100%"}, {"frequency_cm-1": 258, "symmetry": "B2g", "allowed_in": "Raman", "gruneisen_parameter": 2.16, "slope_cm-1_per_GPa": 2.7, "kinetic_energy_and_motion": "Ni 100%"}, {"frequency_cm-1": 263, "symmetry": "B1g", "allowed_in": "Raman", "gruneisen_parameter": 2.36, "slope_cm-1_per_GPa": 3.0, "kinetic_energy_and_motion": "Ni 100%"}, {"frequency_cm-1": 267, "symmetry": "Eu", "allowed_in": "infrared", "gruneisen_parameter": 2.16, "slope_cm-1_per_GPa": 2.8, "kinetic_energy_and_motion": "Ni 85%; stretches Ni–Ge"}, {"frequency_cm-1": 271, "symmetry": "A1g", "allowed_in": "Raman", "gruneisen_parameter": 2.05, "slope_cm-1_per_GPa": 2.7, "kinetic_energy_and_motion": "Ni 100%"}], "bulk_modulus_GPa": 206, "percent_change_of_axes_for_1_percent_of_volume": {"a": 0.35, "c": 0.31}}, "ground_state": {"method": "r²SCAN", "program": "dft", "energy_above_hull_meV_per_atom": 35, "magnetic_order": "ferromagnetic"}, "notes_on_the_results": {"notes": ["If it's really a metal, free electrons largely hide the infrared lines.", "A separate calculation of its harmonic spectrum, by frozen waves, found no imaginary mode at its own wavevectors."]}, "run_times": {"this_property": ["r²SCAN relaxation in a fixed cell, 5 runs (9 atoms, 1,029 k-points, spin-polarised): from 15 s (1 step) to 28 s (3 steps) on 16 vCPUs (AMD EPYC), summing to 1.8 min.", "r²SCAN finite-difference Γ-point phonons with their ground state, 3 runs (9 atoms, 1,029 k-points, spin-polarised): 14 to 17 min each on 16 vCPUs (Intel Xeon), summing to 47 min.", "Together these used 13 vCPU-hours."]}}